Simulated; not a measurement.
{"formula": "RbZnPuTe3", "space_group": "Cmcm", "property": "magnetic ordering temperature, exchange couplings and magnons", "method": {"name": "r²SCAN+rVV10 fit to collinear orders' energies, with a classical Monte Carlo", "program": "The DFT code and UppASD 6.0.2", "known_error": "Our tests had too few crystals with such spins to give its error."}, "notes": ["These values belong to the calculated collinear order, which may well not be the real one, and another order would have others.", "The couplings are from the energies of collinear orders, with the relaxed crystal held. 12 runs were made, in cells of up to 24 atoms. The k-meshes have 24 to 81 points.", "The Curie–Weiss temperature is much rougher than an ordering temperature, and can have the wrong sign where couplings compete.", "With the same couplings, quantum spins S would have mean-field and Curie–Weiss temperatures (S + 1)/S times as large as these classical ones.", "The remaining notes are on the crystal's structure and ground state.", "A partly filled 5f shell has several states in r²SCAN, and a calculation can end in one that is up to 0.1 eV per atom above the lowest, with another gap and another ranking of the magnetic orders.", "r²SCAN+rVV10 can choose the wrong magnetic order, or give one to a crystal that really has none."], "caution": "Some of these results are doubtful; see the notes after them.", "values": {"curie_temperature_K": null}, "structure": {"cell": {"a": 4.44, "b": 15.887, "c": 11.847}, "sites": [["Rb", "4c", 0, 0.2541, 0.25], ["Zn", "4c", 0, 0.54, 0.25], ["Pu", "4a", 0, 0, 0], ["Te", "4c", 0, 0.9361, 0.25], ["Te", "8f", 0, 0.3692, 0.564]], "relaxed_in": "r²SCAN+rVV10", "starting_structure": "a calculated one from the Alexandria database"}, "ground_state": {"method": "r²SCAN+rVV10", "program": "dft", "energy_above_hull_meV_per_atom": 0, "magnetic_order": "ferromagnetic", "kind_of_order_is_decided_in_this_method": false}, "notes_on_the_results": {"notes": ["Because of the f moments of Pu, none of the figures below is given as a value.", "They are fitted to E = −Σ J e·e over pairs of unit vectors, so a positive J favours parallel spins. There are 4 couplings, out to 8.2 Å, which take in those of longer bonds. Of the couplings, 1 is too small to tell from none, and taken as none. The model lacks a coupling between spins two steps apart along a row of neighbours, at 8.9 Å, which no order in a merely doubled cell can show. The fit misses the energies by 0.08 meV per spin, where those energies span 14 meV per spin. The spins are Pu 5.0 μB, by the orders' net moments. Spin–orbit coupling is left out, and the functional describes the f moments of Pu badly, so what follows may be far from the truth.", "The chief couplings in meV, each with the first atom's number of such neighbours: Pu–Pu +4.44 (2 at 4.44 Å), +2.65 (2 at 5.92 Å), +0.14 (4 at 7.40 Å).", "All of one atom's couplings add up to: Pu +14.8 meV.", "In the model this order is stable against every small turn, so no spiral, canting or other order lies lower. But the coupling that the model lacks, two steps along a row, can turn such an order into a spiral, and usually lowers the ordering temperature. So a spiral isn't ruled out for the crystal.", "In a classical Monte Carlo (UppASD) it orders at 24 K, against 57 K in mean field. In one direction its order has next to no stiffness, since its layers or chains are hardly coupled or since couplings cancel, and a lone layer or chain of such spins never quite orders. So the Monte Carlo's figure is only an estimate: the temperature at which the order spreads across the finite sample that was simulated, or across one of its layers. Whether and where the real crystal orders would depend on its anisotropy and on quantum fluctuations, which are left out. The Curie–Weiss temperature is +57 K for these classical spins.", "Magnons, by UppASD's linear spin-wave theory without anisotropy: their band is 11 meV wide, and some spins twist almost freely, at least in one direction, so no stiffness is given for the long waves.", "The remaining notes are on the crystal's structure and ground state.", "The ground state's moments on plutonium are the spins alone, without the orbital moments that spin–orbit coupling brings. The real moments on plutonium, and their order, may be quite different, or they may vanish.", "The magnetic order is undecided, since the lowest states are too close to rank with confidence.", "The gap depends on the order: in r²SCAN+rVV10 and on the same k-points, another state, with opposed spins and no net moment, has a gap that is 0.07 eV wider.", "In r²SCAN+rVV10, a gap as narrow as this crystal's is often half the real one, or less."]}, "run_times": {"this_property": ["r²SCAN+rVV10 single point, 12 runs (spin-polarised): from 72 s (24 atoms, 24 k-points) to 4.8 min (24 atoms, 32 k-points) on 16 vCPUs, summing to 27 min.", "UppASD, classical Heisenberg Monte Carlo temperature scan with the model's ground state and spin waves (2 spins and 8 couplings per cell, supercells of some thousands of spins): 15 s on 16 vCPUs (Intel Xeon).", "Together these used 7.4 vCPU-hours."]}}